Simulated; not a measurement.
{"formula": "ZnAs2", "space_group": "P2_1/c", "property": "band gap", "method": {"name": "HSE06, without phonons or spin–orbit coupling, but for the values that name the coupling", "program": "dft"}, "structure": {"cell": {"a": 9.272, "b": 7.691, "c": 8.016, "beta": 102.5}, "sites": [["Zn", "4e", 0.0819, 0.2492, 0.3948], ["Zn", "4e", 0.3889, 0.6004, 0.2232], ["As", "4e", 0.0669, 0.7444, 0.8923], ["As", "4e", 0.2377, 0.5127, 0.4329], ["As", "4e", 0.2433, 0.5084, 0.9365], ["As", "4e", 0.3851, 0.5758, 0.7195]], "relaxed_in": "r²SCAN", "starting_structure": "a measured one from the Crystallography Open Database"}, "values": {"band_gap_eV": 0.91, "gap_type": "direct", "valence_top_at": "Γ", "conduction_bottom_at": "Γ", "least_direct_gap_eV": 0.91, "band_gap_with_spin_orbit_eV": 0.9}, "measured": ["The measured band gap is 1.05 eV, a direct gap, at an unstated temperature, from exciton absorption spectra, taken here to be of the form with space group P2_1/c (quoted by Yeshchenko et al., arXiv:cond-mat/0103388, 2001).", "A measured gap includes the effects of vibrations and of spin–orbit coupling, which usually narrow it, and an optical one is lower again by the exciton's binding. Where the gap is indirect, a value that isn't said to be direct or indirect may be the lowest direct gap.", "Measured: band gap 1.05 eV (monoclinic, exciton optical spectroscopy).", "Measured: band gap 0.92 eV.", "Measured: band gap 0.98 eV (300 K, exciton line in transmission plus binding energy)."], "ground_state": {"method": "r²SCAN", "program": "dft", "energy_above_hull_meV_per_atom": 0, "band_gap_eV": 0.51, "magnetic_order": "none"}, "notes_on_the_results": {"notes": ["The gap with spin–orbit coupling is HSE06's, less the 0.01 eV that the coupling takes from the gap in r²SCAN on this structure."], "on_the_method": {"known_error": "In our tests on 27 semiconductors to which it gave under 1 eV, HSE06 missed the measured gap by 0.2 eV on average."}}, "run_times": {"this_property": ["HSE06 single point with band energies (24 atoms, 30 k-points, bands at 2 k-points): 6.2 min on 32 vCPUs (Intel Xeon).", "r²SCAN+SOC single point with band energies (24 atoms, 30 k-points, with a search for the band edges): 45 min on 16 vCPUs (AMD EPYC).", "Together these used 15 vCPU-hours.", "Of these, the runs added for a study of the band edges with spin–orbit coupling used 12 vCPU-hours."]}}